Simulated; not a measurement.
{"series": "XPS lines: Interstitial F, in a stack of orthorhombic Hf₀.₅Zr₀.₅O₂ between TiN(111) electrodes with 5.6 more O per nm², by its depth", "what_changes": "its depth. The atom with the hole differs too, as each member says", "about": "These values are gathered from the members' own records, and the series may have further members that aren't given here. A pair of members is compared in the methods that have both. The methods disagree on it if two put it in opposite orders, each by more than any stated margin, and it's otherwise too close to tell if one is within that margin. Signs are counted likewise. A percentage is null where the mean size is within the margin. Agreement between methods doesn't show that they're right.", "quantities": [{"quantity": "the added atom's F 1s binding energy from the Fermi level, in eV", "methods_and_checks": ["XPS binding energies by ΔSCF in VASP 6.6.1, with plane waves to 420 eV and PAW potentials, in the meta-GGA r²SCAN, the meta-GGA LAK and the GGA PBEsol, each self-consistent. A binding energy is the total energy with one core electron taken from one atom, less the ground state's, with the atoms held. The valence electrons relax about the hole. The hole is spherical and has no spin, and the other core electrons are frozen, so there are no multiplets, spin–orbit splittings, satellites or widths. The structures were relaxed beforehand in our DFT code's r²SCAN. The runs have the one k-point (¼, ¼, 0), 0.2 eV of Gaussian smearing and no spin. The electron goes to the Fermi level, so the cell stays neutral. The hole's periodic images are removed by this study's own model of a Gaussian charge between grounded plates, with the oxide's calculated optical permittivity. The metal's electrons screen the hole, partly on its own atom, whose gain is counted in the bands within about 1 eV of the Fermi level. Holes are made only in the metal and within about 5.5 Å of it, since in so small a cell a further one and its images can pull the oxide's conduction band down to the Fermi level. The defect has the lowest form that a search found near its site, from starts that were built by rule or proposed by learned potentials. It's named as it was built, and its bonds show what it became. Only a few of the added and near atoms have a hole. Most near ones were picked for a bond to an added atom or for the largest change of their potential in our DFT code, so they aren't typical. The Fermi level sets its charge. Its own images are removed by that model too, with the static permittivity and a charge that is fitted to the far atoms' levels. Each binding energy is calculated as a difference from the same line in a gas, and put on an absolute scale by the measured F 1s at 694.23 eV in HF (as given in Huang, J. Chem. Theory Comput., 20, 7990, 2024). A shift uses no measured value. Against measurements, this study's HSE06 values (r²SCAN's at metals) were off on average by 0.32 eV (28.4%) in 55 shifts of atoms at interfaces or defects (with the right sign in 50 of the 51 of 0.3 eV or more), 0.33 eV (12.1%) in 16 shifts between layers (with the right sign in 16 of the 16 of 0.3 eV or more) and 0.42 eV (42% of a typical shift of 1 eV) in 38 lines counted from another element's or from a metal's Fermi level. Our marks are 25% with nine right signs in ten for each of the first two groups, and 0.5 eV for the third. By those, the first misses. Without GeO₂'s values, whose miss led us to change Ge's PAW file, the first group was 0.29 eV (26.6%) off, and the first misses. 49 more measured values have no calculated one. A measured peak's assignment to a bonding is itself often inferred, and some were measured on another shell, as Ga's and Ge's 3d. As a test of the frozen core, HSE06's shifts between gas molecules were set against all-electron ΔSCF in PySCF: F 1s was, on average over 9 shifts, 0.05 eV (3%) off, mostly too large. Each value is one atom's, in one small model, and atoms of one bonding differ by a few tenths of an eV in a glass. The core is frozen but for the hole."], "members": [{"member": "interstitial F, 1.6 Å into the electrode from the electrode's outer plane at interface 1: F375, added, with bonds to five Ti", "note": "With the defect, the defect has rebonded, and left the site at which it was built; N110 lies 1.8 Å from its own site in the clean stack; the added F375 has taken the site of N110; 7 bonds beyond the defect's own atoms have formed or broken, so the changes include a rearrangement of the stack.", "r²SCAN": 686.22, "LAK": 686.34, "PBEsol": 686.01}, {"member": "interstitial F, 2.4 Å into the orthorhombic Hf₀.₅Zr₀.₅O₂ from the electrode's outer plane at interface 1: F375, added, with bonds to three Hf and one Ti", "r²SCAN": 686.04, "LAK": 686.17, "PBEsol": 685.88}, {"member": "interstitial F, 2.1 Å into the orthorhombic Hf₀.₅Zr₀.₅O₂ from the electrode's outer plane at interface 2: F375, added, with bonds to two Zr and one Ti", "r²SCAN": 685.95, "LAK": 686.07, "PBEsol": 685.79}], "agreement": {"margin": 0.1, "all methods": {"on_each_member's_sign": {"agree": 3, "disagree": 0}, "on_each_pair's_order": {"agree": 2, "disagree": 0, "too_close_to_tell": 1}}, "LAK against r²SCAN": {"on_each_member's_sign": {"agree": 3, "disagree": 0}, "on_each_pair's_order": {"agree": 2, "disagree": 0, "too_close_to_tell": 1}, "mean_difference": 0.123, "mean_absolute_difference_as_percent_of_the_mean_size": 0.0, "mean_absolute_difference_in_changes_between_members_as_percent_of_their_mean_size": 3.7}, "PBEsol against r²SCAN": {"on_each_member's_sign": {"agree": 3, "disagree": 0}, "on_each_pair's_order": {"agree": 2, "disagree": 0, "too_close_to_tell": 1}, "mean_difference": -0.177, "mean_absolute_difference_as_percent_of_the_mean_size": 0.0, "mean_absolute_difference_in_changes_between_members_as_percent_of_their_mean_size": 18.5}}}, {"quantity": "the change that the defect makes in an atom's Ti 2p binding energy, in eV", "methods_and_checks": ["XPS binding energies by ΔSCF in VASP 6.6.1, with plane waves to 420 eV and PAW potentials, in the meta-GGA r²SCAN, the meta-GGA LAK and the GGA PBEsol, each self-consistent. A binding energy is the total energy with one core electron taken from one atom, less the ground state's, with the atoms held. The valence electrons relax about the hole. The hole is spherical and has no spin, and the other core electrons are frozen, so there are no multiplets, spin–orbit splittings, satellites or widths. The structures were relaxed beforehand in our DFT code's r²SCAN. The runs have the one k-point (¼, ¼, 0), 0.2 eV of Gaussian smearing and no spin. The electron goes to the Fermi level, so the cell stays neutral. The hole's periodic images are removed by this study's own model of a Gaussian charge between grounded plates, with the oxide's calculated optical permittivity. The metal's electrons screen the hole, partly on its own atom, whose gain is counted in the bands within about 1 eV of the Fermi level. Holes are made only in the metal and within about 5.5 Å of it, since in so small a cell a further one and its images can pull the oxide's conduction band down to the Fermi level. The defect has the lowest form that a search found near its site, from starts that were built by rule or proposed by learned potentials. It's named as it was built, and its bonds show what it became. Only a few of the added and near atoms have a hole. Most near ones were picked for a bond to an added atom or for the largest change of their potential in our DFT code, so they aren't typical. The Fermi level sets its charge. Its own images are removed by that model too, with the static permittivity and a charge that is fitted to the far atoms' levels. Each binding energy is calculated as a difference from the same line in a gas, and put on an absolute scale by the measured Ti 2p₃/₂ at 465.4 eV in TiCl₄ (as given in Kahk, Faraday Discuss., 236, 364, 2022). A shift uses no measured value. Against measurements, this study's HSE06 values (r²SCAN's at metals) were off on average by 0.32 eV (28.4%) in 55 shifts of atoms at interfaces or defects (with the right sign in 50 of the 51 of 0.3 eV or more), 0.33 eV (12.1%) in 16 shifts between layers (with the right sign in 16 of the 16 of 0.3 eV or more) and 0.42 eV (42% of a typical shift of 1 eV) in 38 lines counted from another element's or from a metal's Fermi level. Our marks are 25% with nine right signs in ten for each of the first two groups, and 0.5 eV for the third. By those, the first misses. Without GeO₂'s values, whose miss led us to change Ge's PAW file, the first group was 0.29 eV (26.6%) off, and the first misses. 49 more measured values have no calculated one. A measured peak's assignment to a bonding is itself often inferred, and some were measured on another shell, as Ga's and Ge's 3d. As a test of the frozen core, HSE06's shifts between gas molecules were set against all-electron ΔSCF in PySCF: Ti 2p was, in one shift, 0.29 eV (7%) too large. Each value is one atom's, in one small model, and atoms of one bonding differ by a few tenths of an eV in a glass. The core is frozen but for the hole."], "members": [{"member": "interstitial F, 1.6 Å into the electrode from the electrode's outer plane at interface 1: Ti131, bonded to the added F, with bonds to three N, three O and one F", "note": "With the defect, the defect has rebonded, and left the site at which it was built; N110 lies 1.8 Å from its own site in the clean stack; the added F375 has taken the site of N110; 7 bonds beyond the defect's own atoms have formed or broken, so the changes include a rearrangement of the stack.", "r²SCAN": 0.15, "LAK": 0.12, "PBEsol": 0.17}, {"member": "interstitial F, 2.4 Å into the orthorhombic Hf₀.₅Zr₀.₅O₂ from the electrode's outer plane at interface 1: Ti132, bonded to the added F, with bonds to three N, two O and one F", "r²SCAN": -0.06, "LAK": -0.06, "PBEsol": -0.07}, {"member": "interstitial F, 2.1 Å into the orthorhombic Hf₀.₅Zr₀.₅O₂ from the electrode's outer plane at interface 2: Ti19, bonded to the added F, with bonds to three N, one F and one O", "r²SCAN": -0.12, "LAK": -0.11, "PBEsol": -0.13}], "agreement": {"margin": 0.1, "all methods": {"on_each_member's_sign": {"agree": 2, "disagree": 0, "too_close_to_tell": 1}, "on_each_pair's_order": {"agree": 2, "disagree": 0, "too_close_to_tell": 1}}, "LAK against r²SCAN": {"on_each_member's_sign": {"agree": 2, "disagree": 0, "too_close_to_tell": 1}, "on_each_pair's_order": {"agree": 2, "disagree": 0, "too_close_to_tell": 1}, "mean_difference": -0.00667, "mean_absolute_difference_as_percent_of_the_mean_size": 12.1, "mean_absolute_difference_in_changes_between_members_as_percent_of_their_mean_size": 14.8}, "PBEsol against r²SCAN": {"on_each_member's_sign": {"agree": 2, "disagree": 0, "too_close_to_tell": 1}, "on_each_pair's_order": {"agree": 2, "disagree": 0, "too_close_to_tell": 1}, "mean_difference": 0.0, "mean_absolute_difference_as_percent_of_the_mean_size": 12.1, "mean_absolute_difference_in_changes_between_members_as_percent_of_their_mean_size": 11.1}}}, {"quantity": "the change that the defect makes in an atom's O 1s binding energy, in eV", "methods_and_checks": ["XPS binding energies by ΔSCF in VASP 6.6.1, with plane waves to 420 eV and PAW potentials, in the meta-GGA r²SCAN, the meta-GGA LAK and the GGA PBEsol, each self-consistent. A binding energy is the total energy with one core electron taken from one atom, less the ground state's, with the atoms held. The valence electrons relax about the hole. The hole is spherical and has no spin, and the other core electrons are frozen, so there are no multiplets, spin–orbit splittings, satellites or widths. The structures were relaxed beforehand in our DFT code's r²SCAN. The runs have the one k-point (¼, ¼, 0), 0.2 eV of Gaussian smearing and no spin. The electron goes to the Fermi level, so the cell stays neutral. The hole's periodic images are removed by this study's own model of a Gaussian charge between grounded plates, with the oxide's calculated optical permittivity. The metal's electrons screen the hole, partly on its own atom, whose gain is counted in the bands within about 1 eV of the Fermi level. Holes are made only in the metal and within about 5.5 Å of it, since in so small a cell a further one and its images can pull the oxide's conduction band down to the Fermi level. The defect has the lowest form that a search found near its site, from starts that were built by rule or proposed by learned potentials. It's named as it was built, and its bonds show what it became. Only a few of the added and near atoms have a hole. Most near ones were picked for a bond to an added atom or for the largest change of their potential in our DFT code, so they aren't typical. The Fermi level sets its charge. Its own images are removed by that model too, with the static permittivity and a charge that is fitted to the far atoms' levels. Each binding energy is calculated as a difference from the same line in a gas, and put on an absolute scale by the measured O 1s at 539.9 eV in H₂O (as given in Huang, J. Chem. Theory Comput., 20, 7990, 2024). A shift uses no measured value. Against measurements, this study's HSE06 values (r²SCAN's at metals) were off on average by 0.32 eV (28.4%) in 55 shifts of atoms at interfaces or defects (with the right sign in 50 of the 51 of 0.3 eV or more), 0.33 eV (12.1%) in 16 shifts between layers (with the right sign in 16 of the 16 of 0.3 eV or more) and 0.42 eV (42% of a typical shift of 1 eV) in 38 lines counted from another element's or from a metal's Fermi level. Our marks are 25% with nine right signs in ten for each of the first two groups, and 0.5 eV for the third. By those, the first misses. Without GeO₂'s values, whose miss led us to change Ge's PAW file, the first group was 0.29 eV (26.6%) off, and the first misses. 49 more measured values have no calculated one. A measured peak's assignment to a bonding is itself often inferred, and some were measured on another shell, as Ga's and Ge's 3d. Of the shifts in the first two groups, O's 12 were 0.50 eV (32.1%) off. As a test of the frozen core, HSE06's shifts between gas molecules were set against all-electron ΔSCF in PySCF: O 1s was, on average over 15 shifts, 0.02 eV (1%) off. Each value is one atom's, in one small model, and atoms of one bonding differ by a few tenths of an eV in a glass. The core is frozen but for the hole."], "members": [{"member": "interstitial F, 2.4 Å into the orthorhombic Hf₀.₅Zr₀.₅O₂ from the electrode's outer plane at interface 1: O150, 2.2 Å from the defect's centre, with bonds to three Ti and one Hf", "r²SCAN": -0.73, "LAK": -0.75, "PBEsol": -0.66}, {"member": "interstitial F, 2.1 Å into the orthorhombic Hf₀.₅Zr₀.₅O₂ from the electrode's outer plane at interface 2: O348, 2.3 Å from the defect's centre, with bonds to two Ti and two Zr", "r²SCAN": -0.72, "LAK": -0.75, "PBEsol": -0.66}], "agreement": {"margin": 0.1, "all methods": {"on_each_member's_sign": {"agree": 2, "disagree": 0}, "on_each_pair's_order": {"agree": 0, "disagree": 0, "too_close_to_tell": 1}}, "LAK against r²SCAN": {"on_each_member's_sign": {"agree": 2, "disagree": 0}, "on_each_pair's_order": {"agree": 0, "disagree": 0, "too_close_to_tell": 1}, "mean_difference": -0.025, "mean_absolute_difference_as_percent_of_the_mean_size": 3.4, "mean_absolute_difference_in_changes_between_members_as_percent_of_their_mean_size": null}, "PBEsol against r²SCAN": {"on_each_member's_sign": {"agree": 2, "disagree": 0}, "on_each_pair's_order": {"agree": 0, "disagree": 0, "too_close_to_tell": 1}, "mean_difference": 0.065, "mean_absolute_difference_as_percent_of_the_mean_size": 9.0, "mean_absolute_difference_in_changes_between_members_as_percent_of_their_mean_size": null}}}]}